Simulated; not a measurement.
{"material": "amorphous Ta₇₂Zr₂₈ oxide", "family": "amorphous high-κ oxides", "design": {"base": "Ta", "second": "Zr", "second_percent": 28, "third": null, "third_percent": 0, "fourth": null, "fourth_percent": 0, "nitrogen": 0}, "nominal_atomic_percent": {"O": 70.24, "Ta": 21.43, "Zr": 8.33}, "method": "The learned potential PET-MAD-S 1.6 cooled 6 melts of about 102 atoms (starting temperature 3900 to 4500 K) at 85 to 99 K/ps, with its pressure corrected to DFT's, to 45% of their starting temperature, and then to 300 K in a few ps. r²SCAN+rVV10 then relaxed each glass's atoms and volume at 0 K. Springs kept the hot anions from pairing. So fast a quench leaves more disorder than a real glass has, and the composition may really crystallise or unmix. VASP then calculated the cells in r²SCAN+rVV10 at one k-point, without spin. A cell counts as relaxed if no force is over 0.15 eV/Å. A learned potential proposes how the ions follow a strain or a field, and directions in which it slides are pinned. That can leave one cell's modulus a fifth too high. The moduli are Voigt's averages, an upper bound. Neighbours are counted within 1.32 times the cation's usual distance to its three nearest anions, and their means are over the cations. The mean bond length averages each kind of bond's median. The formation energy is from the elements' crystals and molecules, whose runs had their own cutoff and k-meshes, with no correction. The electrons' responses are plain r²SCAN's. The spectrum is of independent electrons on a finer mesh, with the empty bands raised by HSE06's shift. Tauc's line is fitted where α is 30,000 to 200,000 per cm, and no gap is given where it ends well below the cells' lowest transitions. The index is at 633 nm, from ε∞ in a finite field, with that spectrum's dispersion.", "check_against_measurements": {"summary": "Against measurements on dense films and bulk glasses of oxides and oxynitrides, this method's mean error, and its root-mean-square error in a change, were: density 1% low and 5% (45 cases); Young's modulus 18% low and 21% (29 cases); index 1% high and 3% (34 cases); dielectric constant κ 3% low and 37% (76 cases); Tauc gap 13% low and 23% (31 cases, and 1 with no value). Over amorphous materials of all sorts, they were 1% high and 2% for 50 bond lengths, and 1% high and 13% for 53 coordination numbers. No formation energy or thermal conductivity was compared.", "properties": {"density": {"bar": "met", "least_change_taken_as_resolved": "12%"}, "Young's modulus": {"bar": "missed, with an error in a change of 21% (23% among films), against a bar of 11% and 64% for predicting no change", "least_change_taken_as_resolved": "26%"}, "refractive index": {"bar": "missed, with an error in a change of 4.1% among films, against a bar of 3.5% and 19% for predicting no change", "least_change_taken_as_resolved": "7%"}, "dielectric constant κ": {"bar": "missed, with an error in a change of 37% (45% among films), against a bar of 15% and 90% for predicting no change", "least_change_taken_as_resolved": "57%"}, "Tauc gap": {"bar": "missed, with an error in a change of 23%, against a bar of 9% and 39% for predicting no change", "least_change_taken_as_resolved": "26%"}, "mean bond length": {"bar": "missed, with an error in a change of 2.7% among films, against a bar of 2% and 22% for predicting no change", "least_change_taken_as_resolved": "4%"}, "mean coordination number": {"bar": "missed, with an error in a change of 13% (15% among films), against a bar of 10% and 69% for predicting no change", "least_change_taken_as_resolved": "17%"}}}, "density_g_per_cm3": {"mean": 7.142, "standard_error": 0.108, "cells": 6}, "youngs_modulus_gpa": {"mean": 100.046, "standard_error": 7.549, "cells": 6}, "refractive_index": {"mean": 2.149, "standard_error": 0.021, "cells": 4}, "static_dielectric_constant": {"mean": 20.202, "standard_error": 0.785, "cells": 4}, "tauc_gap_ev": {"mean": 4.725, "standard_error": 0.069, "cells": 4}, "mean_coordination": {"mean": 5.831, "standard_error": 0.089, "cells": 6}, "mean_bond_length_angstrom": {"mean": 2.011, "standard_error": 0.005, "cells": 6}, "formation_energy_ev_per_atom": {"mean": -3.182, "standard_error": 0.005, "cells": 6}, "reuss_lower_bound_on_youngs_modulus_gpa": 87.185, "neighbours": {"O": {"Ta": {"number": 1.736, "median_distance_angstrom": 1.964}, "Zr": {"number": 0.734, "median_distance_angstrom": 2.124}}, "Ta": {"O": {"number": 5.682, "median_distance_angstrom": 1.964}}, "Zr": {"O": {"number": 6.216, "median_distance_angstrom": 2.124}}}, "spectrum": {"note": "Near and below the gap it includes the defect states that so fast a quench leaves.", "photon_energy_ev": [3.7, 4.2, 4.7, 5.2, 5.7, 6.2, 6.7, 7.2, 7.7], "epsilon_2": [0.0, 0.0, 0.037, 0.611, 2.463, 4.594, 5.728, 5.912, 5.506]}, "notes_on_the_results": {"remarks": ["HSE06's highest filled and lowest empty levels at Γ, which may be a defect's, lie 4.78, 4.48, 4.80, 4.35 eV apart in the cells. It puts the six levels on each side of the gap 1.06 eV further apart, on average, than r²SCAN does.", "Tauc's line is fitted to the cells' mean r²SCAN spectrum of independent electrons, raised by that much, where α is 30,000 to 200,000 cm⁻¹. α first reaches 10,000 cm⁻¹ at 4.85 eV and 100,000 cm⁻¹ at 5.40 eV.", "The cells' own indices are 2.194, 2.140, 2.093, 2.167, and those cells' mean density is 7.235 g/cm³."]}, "run_times": ["melt and quench on the learned potential PET-MAD-S 1.6 (with VASP's single points, to correct its pressure), 6 runs (101 to 104 atoms): 5,235 to 8,235 s each on 4 vCPUs (AMD EPYC).", "r²SCAN+rVV10 relaxation in VASP, 6 runs (101 to 104 atoms): 386 to 1,974 s each on 16 vCPUs (AMD EPYC, Intel Xeon).", "r²SCAN response to a field in VASP, 4 runs (101 to 104 atoms): 1,410 to 3,928 s each on 16 vCPUs (AMD EPYC, Intel Xeon).", "r²SCAN+rVV10 force constants in VASP, 4 runs (101 to 104 atoms): 585 to 1,125 s each on 16 vCPUs (AMD EPYC, Intel Xeon).", "r²SCAN+rVV10 elastic constants in VASP, 6 runs (101 to 104 atoms): 1,216 to 1,996 s each on 16 vCPUs (AMD EPYC, Intel Xeon).", "HSE06 levels in VASP, 4 runs (101 to 104 atoms): 369 to 467 s each on 16 vCPUs (AMD EPYC).", "r²SCAN optical spectrum in VASP, 4 runs (101 to 104 atoms): 696 to 1,322 s each on 16 vCPUs (AMD EPYC, Intel Xeon)."]}